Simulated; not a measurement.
{"formula": "WMoSe2S2", "space_group": "P3m1", "property": "orbital make-up of the electronic states", "method": {"name": "r²SCAN+rVV10, with Löwdin's projections of the states", "program": "our DFT code", "known_error": "In our tests on 61 crystals, our DFT code and VASP agreed within 0.05 eV on a centre and 1 point on a share nine times in ten, but another choice of orbitals often changes a share by 10 to 60% of itself, and typically moves a centre by 0.1 eV, or by 0.3 for an early metal's d and 0.7 for a metal's p."}, "notes": ["Our DFT code projects the states on free atoms' orbitals, made orthogonal by Löwdin's method, and our own script averages over energy, so counts and shares are approximate.", "A shell's centre is the mean energy of the middle 80% of its filled states, over all its element's atoms, and its marks are the means around their 10% and 90% points. Its count includes its share of the bonds, so a formally empty shell has one too.", "Energies are from the valence-band top, and states are counted down to −17 eV. A shell may have gaps between its marks, so its centre is a mean and needn't be a level. Weight in a distant band can pull a mark far out, and the centre too.", "The shares of the highest filled and the lowest empty state are means over any states that are degenerate with them. Those within 0.3 eV can differ, since a flatter band nearby can outweigh that state.", "The rest of the states lies in shells that aren't named, such as most elements' outer s, or in no orbital, as between the atoms. Most metals' empty p shells aren't projected on, so their neighbours' counts and shares take in part of that weight.", "These states are calculated without spin–orbit coupling, which would split Se 4p and W 5d.", "The remaining notes are on the crystal's structure and ground state.", "With spin–orbit coupling a gap in r²SCAN+rVV10 is usually too narrow, so it needn't be nearer the real one than the gap without."], "caution": "The crystal's structure or ground state is in some doubt; see the notes after the results.", "values": {"filled_shells": {"W 5d": {"electrons_per_atom": 4.9, "centre_eV": -3.52, "lower_mark_eV": null, "upper_mark_eV": -0.9}, "Mo 4d": {"electrons_per_atom": 5.2, "centre_eV": -3.4, "lower_mark_eV": null, "upper_mark_eV": -1.0}, "Se 4p": {"electrons_per_atom": 4.2, "centre_eV": -3.52, "lower_mark_eV": -6.0, "upper_mark_eV": -1.2}, "S 3p": {"electrons_per_atom": 4.3, "centre_eV": -4.22, "lower_mark_eV": -6.5, "upper_mark_eV": -2.1}}, "shares_within_0.3_eV_of_the_valence_band_top_percent": {"W 5d": 55, "Se 4p": 17, "Mo 4d": 13, "S 3p": 10, "the rest": 5}, "shares_within_0.3_eV_of_the_conduction_band_bottom_percent": {"Mo 4d": 81, "S 3p": 13, "the rest": 6}, "shares_of_the_highest_filled_state_percent": {"W 5d": 46, "S 3p": 17, "Mo 4d": 17, "Se 4p": 14, "the rest": 7}, "shares_of_the_lowest_empty_state_percent": {"Mo 4d": 81, "S 3p": 11, "the rest": 7}}, "structure": {"cell": {"a": 3.234, "c": 25.594}, "sites": [["W", "1a", 0, 0, 0], ["W", "1b", "1/3", "2/3", 0.2505], ["Mo", "1a", 0, 0, 0.5002], ["Mo", "1b", "1/3", "2/3", 0.7497], ["Se", "1a", 0, 0, 0.1845], ["Se", "1a", 0, 0, 0.3165], ["Se", "1a", 0, 0, 0.684], ["Se", "1a", 0, 0, 0.8154], ["S", "1b", "1/3", "2/3", 0.0602], ["S", "1b", "1/3", "2/3", 0.4402], ["S", "1b", "1/3", "2/3", 0.5603], ["S", "1b", "1/3", "2/3", 0.9398]], "relaxed_in": "r²SCAN+rVV10", "starting_structure": "a calculated one from the Alexandria database"}, "ground_state": {"method": "r²SCAN+rVV10", "program": "our DFT code", "energy_above_hull_meV_per_atom": 29, "magnetic_order": "none"}, "notes_on_the_results": {"notes": ["Part of W 5d lies far down, among the s bands, which pull its lower mark down to −8.9 eV, so that isn't given as a value.", "Part of Mo 4d lies far down, among the s bands, which pull its lower mark down to −8.4 eV, so that isn't given as a value.", "The remaining notes are on the crystal's structure and ground state.", "The crystal's relaxation moved far from the starting structure.", "At its size, the gap in r²SCAN+rVV10 is typically 20 to 40% too narrow, by our tests, and can be under half the real one."]}, "run_times": {"this_property": ["Our DFT code, r²SCAN+rVV10 single point with density of states (12 atoms, 300 k-points, 1,200-point k-mesh for the density of states): 35 s on 16 vCPUs (AMD EPYC)."]}}